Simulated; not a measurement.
{"formula": "LaScZn2Ga2", "space_group": "P-3m1", "property": "Bader charges", "method": {"name": "r²SCAN, with Bader's analysis of the density", "program": "our DFT code", "known_error": "In our tests on over 100 crystals, our DFT code's and VASP's mean charges of an element differed by 0.01 e in the median, and by about 0.3 e at most, in perchlorates, where our DFT code's match a calculation with all the electrons."}, "notes": ["A Bader charge is not an oxidation state: in a salt it's usually smaller, and in an alloy it also counts how the atoms share the space.", "Our own script averages the atoms' charges, and gives any maximum of the density on a bond between two like atoms of a non-metal or metalloid to those atoms.", "Electrons between the atoms, as in an electride, count as an atom's unless the density has a maximum there."], "structure": {"cell": {"a": 4.348, "c": 7.396}, "sites": [["La", "1a", 0, 0, 0], ["Sc", "1b", 0, 0, 0.5], ["Zn", "2d", "1/3", "2/3", 0.3077], ["Ga", "2d", "1/3", "2/3", 0.714]], "relaxed_in": "r²SCAN", "starting_structure": "a calculated one from the Alexandria database"}, "values": {"mean_charges_e": {"La": 1.39, "Sc": 1.49, "Zn": -0.53, "Ga": -0.91}, "mean_basin_volumes_Å3": {"La": 24.7, "Sc": 11.8, "Zn": 19.1, "Ga": 23.2}}, "ground_state": {"method": "r²SCAN", "program": "our DFT code", "energy_above_hull_meV_per_atom": 0, "magnetic_order": "none"}, "run_times": {"this_property": ["Our DFT code, r²SCAN single point with Bader charges (6 atoms, 972 k-points, spin-polarised): 76 s on 4 vCPUs (AMD EPYC)."]}}